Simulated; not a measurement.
{"formula": "PbNiF6", "space_group": "R-3", "property": "lattice thermal conductivity", "of": {"temperature_K": 300}, "method": {"name": "the phonons' Boltzmann equation with three-phonon, four-phonon and isotope scattering but none by spins, and wave-like tunnelling between branches, on forces from r²SCAN+U", "program": "The DFT code, phono3py 4.13 and FourPhonon 1.3, with our own scripts for the force constants", "known_error": "In our test of r²SCAN near 300 K on 44 crystals that are bonded in three dimensions, it lay typically 13% above single crystals' measured values and 50% above polycrystals', and one in ten was off by a factor of 2. None of those was a metal or a magnet, or held hydrogen."}, "notes": ["The conductivity is a mean over directions, for the perfect lattice as it is at 0 K, whether or not that survives to this temperature.", "The force constants were fitted to the forces in 84 randomly displaced supercells, with Born charges found by perturbation theory with PBEsol+U, on the crystal as relaxed in that, with a U of 6.2 eV on Ni.", "The strongest bonds set the cubic forces' share, which says little of a loosely held atom.", "The carriers' medians are weighted by the heat that each mode carries, and that of the free path needn't be the product of the other two. These medians follow whichever modes still carry the heat, so more scattering can raise them.", "Branches are counted from the lowest at each wavevector.", "The phonons' mesh has 1,089 wavevectors, and a listed mode's share of the heat is that of all its equivalent wavevectors together. The modes nearest Γ also stand for the longer waves that the mesh misses, so their shares, and those of the lowest frequencies, depend on the mesh.", "Tunnelling between branches is in the conductivity, and is left out of the shares of the heat and of the medians.", "The heat capacity and the diffusivity too are the vibrations' alone.", "Wavevectors q are in the reciprocal axes of the conventional cell.", "The vibrations are calculated without spin–orbit coupling, which can shift them with such heavy atoms.", "The remaining notes are on the crystal's structure and ground state.", "In our tests on five chlorides and bromides, the gap in r²SCAN with a U was up to 1.5 eV too narrow. We have tested no fluoride, whose gap may be several eV too narrow.", "r²SCAN+U can choose the wrong magnetic order, or give one to a crystal that really has none."], "structure": {"cell": {"a": 5.115, "c": 14.218}, "sites": [["Pb", "3a", 0, 0, 0], ["Ni", "3b", 0, 0, 0.5], ["F", "18f", 0.0096, 0.3573, 0.2485]], "relaxed_in": "r²SCAN+U (U = 2.4 eV on Ni)", "starting_structure": "a measured one from the Crystallography Open Database"}, "values": {"conductivity_W_per_m_K": 5.3, "conductivity_by_axis_W_per_m_K": {"a": 4.6, "b": 4.6, "c": 6.7}, "isotopically_pure_conductivity_W_per_m_K": 5.3, "conductivity_in_100_nm_grains_W_per_m_K": 3.8, "conductivity_by_axis_within_one_100_nm_grain_W_per_m_K": {"a": 3.4, "b": 3.4, "c": 4.7}, "frequency_below_which_heat_is_carried_in_100_nm_grains_cm-1": {"50%": 54, "90%": 133}, "percent_of_heat_by_the_lowest_three_branches_in_100_nm_grains": 88, "lattice_thermal_diffusivity_mm2_per_s": 2.0, "isochoric_heat_capacity_MJ_per_m3_K": 2.64, "heat_carriers": {"median_free_path_nm": 26, "median_speed_km_per_s": 2.6, "median_lifetime_ps": 10, "percent_of_heat_capacity_that_carries_half_the_heat": 1.5}, "frequency_below_which_heat_is_carried_cm-1": {"50%": 46, "90%": 89}, "percent_of_heat_by_frequency_cm-1": {"0 to 20": 13, "20 to 40": 30, "40 to 60": 25, "60 to 80": 18, "80 to 100": 6, "100 to 120": 1, "120 to 140": 1, "140 to 160": 2, "160 to 180": 1, "over 180": 4}, "percent_of_heat_by_branch": {"1": 33, "2": 36, "3": 22, "4": 0, "5": 1, "6": 1, "7 to 24": 7}, "modes_that_carry_the_most_heat": [{"branch": 2, "at": "q = (1/11, 0, 0)", "equivalent_wavevectors": 6, "frequency_cm-1": 16, "speed_km_per_s": 3.5, "lifetime_ps": 73, "percent_of_heat": 6.2}, {"branch": 1, "at": "q = (1/11, 0, 0)", "equivalent_wavevectors": 6, "frequency_cm-1": 14, "speed_km_per_s": 3.2, "lifetime_ps": 53, "percent_of_heat": 3.7}, {"branch": 3, "at": "q = (1/11, 0, 0)", "equivalent_wavevectors": 6, "frequency_cm-1": 23, "speed_km_per_s": 4.1, "lifetime_ps": 30, "percent_of_heat": 3.4}, {"branch": 2, "at": "q = (0, 1/11, 1/3)", "equivalent_wavevectors": 6, "frequency_cm-1": 20, "speed_km_per_s": 2.6, "lifetime_ps": 58, "percent_of_heat": 2.8}, {"branch": 2, "at": "q = (2/11, 0, 0)", "equivalent_wavevectors": 6, "frequency_cm-1": 31, "speed_km_per_s": 3.4, "lifetime_ps": 24, "percent_of_heat": 1.5}, {"branch": 3, "at": "q = (0, 0, 1/3)", "equivalent_wavevectors": 2, "frequency_cm-1": 29, "speed_km_per_s": 3.7, "lifetime_ps": 36, "percent_of_heat": 1.5}, {"branch": 3, "at": "q = (1/11, 0, 1/3)", "equivalent_wavevectors": 6, "frequency_cm-1": 38, "speed_km_per_s": 3.6, "lifetime_ps": 16, "percent_of_heat": 1.4}, {"branch": 2, "at": "q = (2/11, −1/11, 1/3)", "equivalent_wavevectors": 6, "frequency_cm-1": 31, "speed_km_per_s": 3.3, "lifetime_ps": 23, "percent_of_heat": 1.3}], "heat_capacity_weighted_anharmonic_linewidth_percent_of_frequency": 3.3, "cubic_forces_at_classical_thermal_displacements_percent_of_harmonic": 21, "four_phonon_percent_of_heat_carrying_phonons_scattering": 11, "tunnelling_percent_of_conductivity": 5}, "ground_state": {"method": "r²SCAN+U", "program": "dft", "energy_above_hull_meV_per_atom": 0, "magnetic_order": "antiferromagnetic"}, "notes_on_the_results": {"notes": ["The forces are those of the antiferromagnetic state that was calculated, at 0 K. Its spins then have less symmetry than the crystal, so the fit averages the force constants over their domains, and misses the harmonic forces by 0.4%. Heat that the spins carry is left out, and so is their scattering of phonons. That scattering would lower the lattice's part, above all where the spins are disordered. In our test at 300 K, MnF₂, MnO and MnTe, and NiO and Fe₂O₃ with a U, came out at 0.7 to 1.4 times their measured conductivities, but Cr₂O₃ at 3.4 times.", "The conductivity would be 12% higher without four-phonon scattering, and 1% lower in the relaxation-time approximation.", "Our own correction for the longest sound waves, which phono3py's mesh samples poorly, gives 10% of the conductivity.", "The grains' walls are taken to scatter every phonon. The conductivity in grains includes 0.26 W/(m K) of tunnelling, which was calculated again with the walls' scattering added to the modes' widths. The values by axis within one grain include tunnelling.", "Tunnelling isn't calculated again for the mean values without four-phonon scattering and with one isotope of each element, but is held at 0.27 W/(m K).", "By the fitted force constants, the lowest optical mode at Γ is 130 cm⁻¹, with 89% of its kinetic energy on F and 10% on Pb; and the lowest mode of the waves that double the cell, at q = (0, 1/2, 1), is 51 cm⁻¹, with 64% of its kinetic energy on Pb, 20% on F and 16% on Ni. A mode can be low because its atoms are heavy, so these shares needn't show which atom is held most loosely.", "A separate calculation of its harmonic spectrum, by frozen waves, found no imaginary mode at its own wavevectors."]}, "run_times": {"this_property": ["Drawing of randomly displaced supercells: 2 s on 4 vCPUs (AMD EPYC).", "r²SCAN+U single point, 88 runs (spin-polarised): from 13 s (48 atoms, 6 k-points) to 52 s (80 atoms, 2×2×2 k-mesh) on 16 vCPUs (AMD EPYC), summing to 39 min.", "PBEsol+U single point (16 atoms, 48 k-points, spin-polarised): 21 s on 4 vCPUs (AMD EPYC).", "PBEsol+U single point (16 atoms, 168 k-points, spin-polarised): 14 s on 16 vCPUs (AMD EPYC).", "PBEsol+U relaxation (16 atoms, 48 k-points, spin-polarised, 7 steps): 10 s on 16 vCPUs (AMD EPYC).", "PBEsol+U single point with band energies, 2 runs (16 atoms, 168 k-points, spin-polarised): 16 s (bands at 29 k-points) and 19 s (bands at 154 k-points) on 16 vCPUs (AMD EPYC).", "PBEsol+U DFPT permittivity and Born charges with their ground state (16 atoms, 72 k-points, further k-points of its own for the field's response, spin-polarised): 58 s on 16 vCPUs (AMD EPYC).", "phono3py and FourPhonon, phonon Boltzmann transport with three-phonon scattering and randomly sampled four-phonon processes, after a fit of force constants to given forces (8 atoms, 1,089 three-phonon q-points): 2.8 min on 16 vCPUs (Intel Xeon).", "Together these used 12 vCPU-hours."]}}